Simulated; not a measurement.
{"formula": "BaGdAuSe2S", "space_group": "Cmcm", "property": "relaxed structure and formation energy", "method": {"name": "r²SCAN+rVV10", "program": "dft"}, "notes": ["A learned potential took the relaxation's first steps, and DFT finished it. No distortion of lower symmetry was looked for, except any that an order of spins or orbitals brings, so the crystal may be unstable against one.", "The values with spin–orbit coupling rest on a further run, with no atom moved and the spins started along c. All the others leave it out.", "The hull is built from a list of measured and predicted phases of these elements, in the same method. Most of those were relaxed by a learned potential and then loosely by DFT, which in a few left the potential's cell as it was.", "In our tests the cohesive energies of 22 transition metals missed by 0.4 eV per atom on average, and a compound carries its elements' errors in proportion.", "Our list of phases has no other structure of this formula, so none was compared.", "Its gap is called direct or indirect in the zone of the magnetic cell, which is twice as large as the crystal's primitive cell and folds its bands.", "The gap in r²SCAN+rVV10 is typically 20 to 30% too narrow, by our tests.", "r²SCAN+rVV10 can choose the wrong magnetic order, or give one to a crystal that really has none."], "structure": {"cell": {"a": 4.198, "b": 13.956, "c": 10.474}, "sites": [["Ba", "4c", 0, 0.2583, 0.25], ["Gd", "4a", 0, 0, 0], ["Au", "4c", 0, 0.5308, 0.25], ["Se", "8f", 0, 0.3584, 0.551], ["S", "4c", 0, 0.9261, 0.25]], "relaxed_in": "r²SCAN+rVV10", "before_relaxation": {"source": "a calculated one from the Open Quantum Materials Database", "space_group": "Cmcm", "cell": {"a": 4.235, "b": 14.178, "c": 10.571}, "sites": [["Ba", "4c", 0, 0.2582, 0.25], ["Gd", "4a", 0, 0, 0], ["Au", "4c", 0, 0.5306, 0.25], ["Se", "8f", 0, 0.3595, 0.5505], ["S", "4c", 0, 0.926, 0.25]]}}, "values": {"formation_energy_eV_per_atom": -1.785, "energy_above_hull_meV_per_atom": 13, "cohesive_energy_eV_per_atom": 4.92, "band_gap_eV": 1.54, "gap_is_direct": false, "least_direct_gap_eV": 1.81, "density_g_per_cm3": 7.38, "volume_Å3_per_atom": 25.57, "magnetic_order": "antiferromagnetic", "kind_of_order_is_decided_in_this_method": true, "net_moment_μB_per_formula_unit": 0.0, "formation_energy_with_spin_orbit_eV_per_atom": -1.782, "band_gap_with_spin_orbit_eV": 1.52, "dimensions_of_bonding": 3, "is_polar": false, "nearest_neighbours_Å": {"Au–S": 2.56, "Au–Se": 2.59, "Gd–S": 2.81, "Ba–S": 3.15}, "neighbours": {"Ba": "2 S at 3.15 Å and 6 Se (4 at 3.38 and 2 at 3.45 Å)", "Gd": "2 S at 2.81 Å, 4 Se at 2.93 Å and 4 Au at 3.38 Å [GdS₂Se₄ octahedron, angles 86 to 94°]", "Au": "2 S at 2.56 Å, 2 Se at 2.59 Å and 4 Gd at 3.38 Å [AuS₂Se₂ tetrahedron]", "Se": "1 Au at 2.59 Å, 2 Gd at 2.93 Å and 3 Ba (2 at 3.38 and 1 at 3.45 Å)", "S": "2 Au at 2.56 Å (110° apart), 2 Gd at 2.81 Å and 2 Ba at 3.15 Å"}, "shortest_distances_of_other_pairs_Å": {"Ba–Au": 3.8}, "lowest_mixture_of_other_formulas": [{"formula": "BaGd2S4", "space_group": "Pnma", "share_of_atoms": 0.292, "formation_energy_eV_per_atom": -2.462, "structure_is_from": "the Materials Project"}, {"formula": "BaGd2Se4", "space_group": "Pnma", "share_of_atoms": 0.292, "formation_energy_eV_per_atom": -2.283, "structure_is_from": "the Materials Project"}, {"formula": "AuSe", "space_group": "C2/m", "share_of_atoms": 0.167, "formation_energy_eV_per_atom": -0.088, "structure_is_from": "the Materials Project"}, {"formula": "BaSe", "space_group": "Fm-3m", "share_of_atoms": 0.167, "formation_energy_eV_per_atom": -2.395, "structure_is_from": "the Materials Project"}, {"formula": "Au", "share_of_atoms": 0.083}], "energy_above_that_mixture_meV_per_atom": 13}, "notes_on_the_results": {"notes": ["The lowest orders that were compared lie within 1 meV per magnetic atom of each other, so in this method the crystal would order only below about 10 K, if at all, unless other pairs of spins couple more strongly.", "Through its 6 Se and 2 S, Ba shares faces with 2 Ba, edges with 4 Ba, 6 Gd and 3 Au, and corners with 4 Gd and 4 Au. Through its 4 Se and 2 S, Gd shares edges with 6 Ba, 2 Gd and 4 Au, and corners with 4 Ba and 2 Gd (Gd–S–Gd 137°). Through its 2 Se and 2 S, Au shares edges with 3 Ba and 4 Gd, and corners with 4 Ba and 2 Au (Au–S–Au 110°).", "The formation energy is relative to bcc Ba, ferromagnetic hcp Gd, fcc Au, trigonal Se and orthorhombic S₈."], "on_the_method": {"known_error": "On compounds with a large volume per atom in our tests, it missed measured formation enthalpies by 0.06 eV per atom and volumes by 1.7% on average. Its competing phases and elements may have used any of our builds. Put on one zero, their energies agreed within 0.13 meV per atom in nine of ten, but about one magnetic run in fifty ended in another state."}}, "run_times": {"relaxation_and_ground_state": ["The learned potential PET-OMat, first guess at the structure, which DFT may not use (12 atoms): 5 s on 4 vCPUs (AMD EPYC).", "r²SCAN+rVV10 single point, 4 runs (12 atoms, 48 k-points, spin-polarised): from 17 s (light settings) to 21 s on 4 vCPUs (Intel Xeon), summing to 76 s.", "r²SCAN+rVV10 single point, 9 runs (spin-polarised): from 9 s (12 atoms, 144 k-points) to 96 s (24 atoms, 72 k-points) on 16 vCPUs (Intel Xeon), summing to 3.8 min.", "r²SCAN+rVV10 relaxation (12 atoms, 48 k-points, spin-polarised, 6 steps): 14 s on 16 vCPUs (Intel Xeon).", "r²SCAN+rVV10 single point with band energies, 3 runs (24 atoms, spin-polarised): from 28 s (12 k-points, bands at 12 k-points) to 81 s (72 k-points, bands at 68 k-points) on 16 vCPUs (Intel Xeon), summing to 3.0 min.", "r²SCAN+rVV10+SOC single point with band energies (24 atoms, 12 k-points, bands at 12 k-points): 46 s on 16 vCPUs (AMD EPYC).", "Together these used 2.2 vCPU-hours."]}}